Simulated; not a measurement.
{"formula": "Cd2Sn2Sb3As", "space_group": "C2", "property": "Mössbauer parameters", "of": {"nucleus": "119Sn"}, "method": {"name": "r²SCAN+rVV10", "program": "dft", "known_error": "In our tests its isomer shifts missed 27 measured ones by 0.12 mm/s on average, and its splittings were typically a quarter off, and too large for tin(II)."}, "notes": ["The parameters are for atoms at rest. The splitting has the sign of eQVzz, for the excited nucleus's tabulated quadrupole moment Q of −132 mb (Stone, IAEA, INDC(NDS)-0833, 2021).", "The isomer shift is against CaSnO₃ or SnO₂, from the density at the nucleus by a straight line that is fitted to measured shifts. How well it ranks similar crystals hasn't been tested.", "Spin–orbit coupling is left out, which can move the gradients at and beside Sn and Sb. In our tests it moved some heavy elements' by next to nothing, and Bi's in Bi₂Se₃ by over half.", "Where the asymmetry is near 1, the signs and Vzz's axis say little."], "caution": "The crystal's structure or ground state is in some doubt; see the notes after the results.", "values": {"sites": {"Sn": {"isomer_shift_mm_per_s": 1.94, "quadrupole_splitting_mm_per_s": 0.15, "Vzz_1e21_V_per_m2": -1.62, "asymmetry": 0.82, "Vzz_axis": "at 90° to its shortest bond (to As)"}}}, "structure": {"cell": {"a": 14.137, "b": 6.446, "c": 6.414, "beta": 116.46}, "sites": [["Cd", "4c", 0.1187, 0, 0.8555], ["Sn", "4c", 0.1218, 0.5239, 0.3821], ["Sb", "2a", 0, 0.2653, 0], ["Sb", "4c", 0.2497, 0.2648, 0.7545], ["As", "2b", 0, 0.7585, 0.5]], "relaxed_in": "r²SCAN+rVV10", "starting_structure": "a calculated one from the Open Quantum Materials Database"}, "ground_state": {"method": "r²SCAN+rVV10", "program": "dft", "energy_above_hull_meV_per_atom": 9, "magnetic_order": "none"}, "notes_on_the_results": {"notes": ["By Löwdin's projections, Sn's valence shell holds 1.38 s and 2.36 p electrons, of which the p orbital along the axis of Vzz holds 0.80 electrons, and the two across it 0.78 each on average. These counts move charge from anions to cations, so they compare only between sites with like neighbours, and to about 0.03 electron. So small an imbalance says little about the gradient. In a few test crystals an s electron was worth about +3.6 mm/s of shift, and a p electron −0.4.", "The remaining notes are on the crystal's structure and ground state.", "The ground state's bands, in r²SCAN+rVV10, touch or overlap only slightly, and that functional can close a real gap."]}, "run_times": {"this_property": ["r²SCAN+rVV10 single point with electric field gradients, 2 runs (8 atoms): 32 s (720 k-points) and 89 s (1,620 k-points) on 16 vCPUs (AMD EPYC).", "r²SCAN+rVV10 single point (8 atoms, 320 k-points): 37 s on 16 vCPUs (AMD EPYC).", "Together these used 42 vCPU-minutes."]}}